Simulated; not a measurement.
{"material": "amorphous SiO₂/largely crystalline HfO₂ with an oxide layer of 50% Be and 50% Cs", "family": "dipole layers between amorphous silica and largely crystalline hafnia", "design": {"dopant": "Cs", "codopant": "Be", "share": 50}, "added_cations_1e14_per_cm2": {"Be": 3.63, "Cs": 3.63}, "method": "Learned potentials made this structure. NEP89 quenched the two films, and PET-MAD relaxed them, and then, with every mass set to 25 u, melted the middle of the stack at 5000 K, held it at 3200 K for 4.5 ps, cooled it to 1400 K in 9 ps and then to 100 K, and relaxed it. r²SCAN at 500 eV (PAW, Γ point, dipole correction) then relaxed it for up to 12 steps, towards 0.12 eV/Å. Atoms tagged 0 stayed where the potentials put them, and those tagged 2 moved as one body. The undoped stacks' and crystalline oxides' values were calculated beforehand in the DFT code, with the same PAW files. A threshold shift is the vacuum step of a blank, which is the same stack with a layer of HfO₂, less this stack's.", "check_against_measurements": "This method missed its check: for six elements, differences between mean shifts were 0.32 V off, where 0.25 was allowed and predicting no change gives 0.44. That supports a large change's direction, and not its size. The other quantities are unchecked. No measured shift was compared for Be. No measured shift was compared for Cs.", "limits": "There is no silicon channel, gate metal or fixed charge, and the layer was put at the interface by hand. The potentials have no explicit long-range electrostatics. PET-MAD's energies favour large dipoles more than r²SCAN's do, so it probably exaggerates differences between layers. The slab's free faces can set its gap. The melt's height is fixed by an assumed volume for each oxide, which the added thickness mostly repeats.", "note": "This is one small glass. Its step scatters from glass to glass by 0.6 to 1.2 V, depending on the layer, so only the mean of many is a prediction. A state's shares are as the DFT code divides it among the atoms, and another division would give other shares.", "zero_of_the_shifts": "The blank only adds HfO₂ to HfO₂, which should shift nothing, yet its vacuum step lies 0.26 ± 0.05 V from that of the stack with no layer, for an unknown cause. So the zero of these shifts is unsure by about that much, and those from the blank were mostly more negative than the measured ones.", "threshold_shift_of_all_cells_V": {"mean": -1.373, "standard_error": 0.101, "cells": 124, "mean_from_the_stack_with_no_layer": -1.105}, "r2SCAN": {"vacuum_step_hafnia_less_silica_eV": -0.524, "slab_gap_eV": 4.563, "highest_filled_state_shares": {"Si": 0.0, "O": 0.95, "Hf": 0.05, "Cs": 0.0, "Be": 0.0}, "lowest_empty_state_shares": {"Si": 0.0, "O": 0.4, "Hf": 0.6, "Cs": 0.0, "Be": 0.0}, "threshold_shift_V": -1.019, "largest_force_left_eV_per_angstrom": 0.096, "dopants": {"Be": {"effective_coordination_number": 3.09, "oxygen_bond_angstrom": 1.569, "share_of_its_oxygens_on_Si": 0.17, "share_of_its_oxygens_on_Hf": 0.83}, "Cs": {"effective_coordination_number": 5.51, "oxygen_bond_angstrom": 3.185, "share_of_its_oxygens_on_Si": 0.47, "share_of_its_oxygens_on_Hf": 0.65}}, "Si_O_Si_bridges": 46, "oxygens_on_one_Si": 4, "O_O_bonds": 0}, "structure_from_the_learned_potentials": {"cell_angstrom": [10.5, 10.5, 29.0], "elements": "Si O Si Si Si O O O O Si O O Si O O O O O Si O O Si O O Si Si O Si O Si O O O O Si O O Si O Si O O O Si Si O Si Si Si O Si O O O Si O O O O O O O O Si O O O O O Si O O Hf O Hf O O O O O O Hf O O O Hf Hf O Hf O O Hf Hf Hf O O Hf O Hf O O Hf Hf Hf O Hf O O O Hf O O Hf Hf Hf O O O O O O Hf O O Hf O O O O O O O O O O Hf O O Hf Hf O O O O Cs Be Be O Cs O Cs O O Be Be O Cs O", "tags": "00001001110001000001110011011001110110111000011011000011100110111100100022121212221221212222211121112112212222112212212112211122222111111211111111111111111111", "positions_angstrom": [[8.664, 9.329, 6.174], [10.185, 8.838, 6.113], [7.684, 6.596, 6.027], [7.259, 2.282, 8.453], [7.852, 8.742, 11.561], [2.057, 10.131, 6.095], [5.978, 1.662, 7.66], [2.586, 5.553, 11.175], [4.299, 7.459, 11.832], [2.852, 2.416, 8.956], [9.453, 3.037, 5.18], [3.985, 9.291, 7.57], [4.941, 5.082, 6.2], [9.869, 10.134, 9.257], [10.035, 4.465, 7.43], [1.264, 8.725, 8.159], [8.048, 9.364, 7.694], [1.68, 3.224, 8.227], [7.469, 8.053, 8.494], [3.997, 10.031, 12.577], [3.549, 7.311, 9.374], [1.359, 1.039, 11.075], [6.226, 5.941, 5.684], [8.746, 0.332, 5.564], [5.285, 4.392, 9.116], [3.853, 6.403, 10.69], [8.416, 2.32, 7.338], [9.1, 0.596, 10.299], [4.228, 3.188, 9.208], [5.539, 1.998, 6.114], [4.389, 0.881, 5.843], [0.256, 6.117, 12.314], [0.224, 7.964, 10.55], [7.87, 1.455, 9.701], [3.386, 0.126, 6.885], [2.377, 2.094, 10.448], [0.434, 4.948, 9.855], [2.026, 5.938, 6.048], [8.447, 10.262, 11.516], [4.832, 9.01, 11.727], [6.765, 3.711, 9.081], [6.88, 1.986, 5.191], [7.811, 8.13, 5.426], [4.512, 8.522, 8.872], [0.859, 4.606, 8.344], [10.303, 1.488, 10.927], [1.716, 2.853, 13.212], [1.22, 8.806, 6.538], [1.035, 5.095, 11.352], [5.089, 5.364, 10.399], [9.922, 4.499, 5.801], [8.8, 5.603, 5.405], [1.813, 5.718, 7.649], [5.887, 7.891, 8.353], [10.497, 7.742, 12.198], [0.874, 3.673, 12.106], [6.386, 8.903, 12.204], [4.932, 5.23, 7.804], [3.539, 5.602, 5.582], [1.669, 10.102, 10.434], [3.219, 3.401, 13.324], [0.9, 5.006, 5.284], [4.81, 9.469, 10.154], [0.644, 9.162, 9.572], [7.819, 8.125, 10.056], [8.849, 7.858, 12.451], [4.967, 3.49, 5.89], [1.839, 7.519, 5.795], [0.833, 8.636, 13.155], [8.409, 1.913, 5.767], [7.998, 6.759, 7.642], [3.024, 1.074, 8.128], [6.281, 5.254, 22.294], [7.393, 3.504, 22.003], [4.52, 0.007, 19.776], [10.114, 0.002, 21.806], [3.643, 1.831, 20.1], [7.724, 1.755, 23.817], [5.889, 3.194, 17.963], [4.915, 1.751, 23.769], [10.113, 3.497, 21.802], [3.617, 0.001, 23.392], [3.177, 3.958, 18.96], [2.145, 0.0, 22.0], [7.394, 0.006, 22.004], [1.951, 5.325, 18.114], [1.029, 1.751, 22.283], [5.695, 5.338, 20.09], [1.031, 8.751, 22.285], [2.473, 8.752, 23.815], [2.472, 1.754, 23.808], [8.869, 3.501, 23.39], [1.031, 5.25, 22.284], [9.937, 3.523, 19.69], [3.113, 2.015, 16.965], [2.35, 9.078, 16.507], [6.282, 8.755, 22.292], [8.836, 1.885, 19.217], [4.953, 7.211, 19.545], [0.629, 6.964, 18.067], [4.865, 0.004, 21.809], [9.924, 6.814, 19.714], [2.18, 2.077, 18.76], [8.868, 0.004, 23.392], [7.726, 5.252, 23.82], [7.135, 1.46, 18.19], [10.167, 1.752, 23.762], [4.915, 5.253, 23.768], [2.143, 7.001, 22.002], [6.279, 1.754, 22.293], [3.551, 8.714, 19.85], [8.879, 5.159, 19.301], [3.618, 7.0, 23.394], [3.615, 3.501, 23.392], [9.662, 10.265, 19.577], [10.112, 7.0, 21.802], [4.915, 8.751, 23.765], [5.192, 3.548, 15.374], [2.472, 5.251, 23.814], [7.918, 10.12, 18.388], [3.401, 0.99, 14.695], [8.871, 7.002, 23.393], [7.725, 8.758, 23.819], [0.739, 1.737, 20.166], [4.968, 3.466, 19.69], [0.869, 5.245, 20.16], [4.864, 7.002, 21.809], [10.167, 5.249, 23.758], [4.864, 3.502, 21.81], [2.144, 3.503, 21.997], [10.167, 8.747, 23.761], [7.404, 2.13, 16.344], [6.135, 1.683, 20.111], [3.333, 6.767, 18.386], [2.409, 4.871, 16.255], [3.697, 0.001, 16.419], [6.229, 7.912, 18.067], [7.393, 7.005, 22.009], [3.253, 3.252, 15.412], [1.908, 8.716, 18.452], [0.7, 3.514, 18.126], [5.417, 0.087, 17.908], [1.766, 1.195, 12.67], [6.089, 8.921, 20.22], [5.929, 2.294, 12.745], [6.17, 3.079, 16.412], [7.275, 8.779, 19.062], [5.1, 9.236, 15.856], [9.536, 4.546, 15.582], [1.133, 2.817, 14.682], [10.165, 10.435, 15.187], [8.666, 8.349, 19.715], [2.85, 0.106, 18.5], [3.08, 0.407, 13.358], [5.809, 9.088, 17.151], [0.33, 10.103, 18.086], [3.258, 7.151, 14.595], [0.699, 8.694, 20.18]]}, "structure_after_r2SCAN": {"cell_angstrom": [10.5, 10.5, 29.0], "elements": "Si O Si Si Si O O O O Si O O Si O O O O O Si O O Si O O Si Si O Si O Si O O O O Si O O Si O Si O O O Si Si O Si Si Si O Si O O O Si O O O O O O O O Si O O O O O Si O O Hf O Hf O O O O O O Hf O O O Hf Hf O Hf O O Hf Hf Hf O O Hf O Hf O O Hf Hf Hf O Hf O O O Hf O O Hf Hf Hf O O O O O O Hf O O Hf O O O O O O O O O O Hf O O Hf Hf O O O O Cs Be Be O Cs O Cs O O Be Be O Cs O", "tags": "00001001110001000001110011011001110110111000011011000011100110111100100022121212221221212222211121112112212222112212212112211122222111111211111111111111111111", "positions_angstrom": [[8.664, 9.329, 6.174], [10.185, 8.838, 6.113], [7.684, 6.596, 6.027], [7.259, 2.282, 8.453], [7.862, 8.708, 11.554], [2.057, 10.131, 6.095], [5.978, 1.662, 7.66], [2.623, 5.501, 11.166], [4.259, 7.437, 11.868], [2.845, 2.413, 8.972], [9.453, 3.037, 5.18], [3.985, 9.291, 7.57], [4.941, 5.082, 6.2], [9.888, 10.144, 9.279], [10.035, 4.465, 7.43], [1.264, 8.725, 8.159], [8.048, 9.364, 7.694], [1.68, 3.224, 8.227], [7.469, 8.053, 8.494], [4.032, 9.981, 12.676], [3.548, 7.313, 9.382], [1.387, 1.025, 11.142], [6.226, 5.941, 5.684], [8.746, 0.332, 5.564], [5.287, 4.39, 9.121], [3.862, 6.394, 10.692], [8.416, 2.32, 7.338], [9.111, 0.603, 10.326], [4.213, 3.201, 9.198], [5.539, 1.998, 6.114], [4.389, 0.881, 5.843], [0.288, 6.09, 12.293], [0.254, 7.959, 10.552], [7.909, 1.468, 9.689], [3.386, 0.126, 6.885], [2.36, 2.086, 10.457], [0.464, 4.876, 9.885], [2.026, 5.938, 6.048], [8.411, 10.241, 11.5], [4.822, 8.975, 11.754], [6.767, 3.72, 9.043], [6.88, 1.986, 5.191], [7.811, 8.13, 5.426], [4.512, 8.522, 8.872], [0.859, 4.606, 8.344], [10.316, 1.449, 11.02], [1.742, 2.775, 13.367], [1.22, 8.806, 6.538], [1.082, 5.034, 11.383], [5.116, 5.393, 10.38], [9.922, 4.499, 5.801], [8.8, 5.603, 5.405], [1.813, 5.718, 7.649], [5.887, 7.891, 8.353], [10.534, 7.714, 12.196], [1.003, 3.649, 12.22], [6.391, 8.838, 12.213], [4.932, 5.23, 7.804], [3.539, 5.602, 5.582], [1.688, 10.096, 10.465], [3.235, 3.243, 13.686], [0.9, 5.006, 5.284], [4.798, 9.444, 10.182], [0.664, 9.171, 9.587], [7.83, 8.096, 10.051], [8.885, 7.853, 12.442], [4.967, 3.49, 5.89], [1.839, 7.519, 5.795], [0.884, 8.591, 13.167], [8.409, 1.913, 5.767], [7.998, 6.759, 7.642], [3.024, 1.074, 8.128], [6.264, 5.006, 22.756], [7.375, 3.256, 22.466], [4.517, -0.24, 20.224], [10.096, -0.246, 22.268], [3.598, 1.562, 20.518], [7.706, 1.507, 24.28], [5.849, 2.955, 18.45], [4.897, 1.504, 24.232], [10.096, 3.249, 22.264], [3.599, -0.246, 23.855], [3.149, 3.647, 19.314], [2.127, -0.247, 22.463], [7.377, -0.242, 22.466], [1.93, 5.059, 18.538], [1.012, 1.503, 22.745], [5.653, 5.085, 20.545], [1.014, 8.504, 22.748], [2.455, 8.505, 24.278], [2.454, 1.506, 24.271], [8.851, 3.254, 23.853], [1.013, 5.002, 22.746], [9.93, 3.29, 20.161], [2.758, 1.679, 17.231], [2.362, 8.734, 16.931], [6.264, 8.508, 22.754], [8.815, 1.666, 19.675], [4.953, 6.959, 19.992], [0.629, 6.717, 18.527], [4.848, -0.244, 22.272], [9.923, 6.571, 20.178], [2.125, 1.78, 19.167], [8.851, -0.244, 23.855], [7.708, 5.005, 24.282], [7.11, 1.227, 18.669], [10.149, 1.505, 24.224], [4.898, 5.005, 24.231], [2.126, 6.754, 22.464], [6.261, 1.507, 22.755], [3.549, 8.46, 20.295], [8.873, 4.922, 19.768], [3.6, 6.753, 23.856], [3.597, 3.254, 23.855], [9.669, 10.029, 20.031], [10.094, 6.753, 22.264], [4.897, 8.503, 24.228], [4.994, 3.124, 15.902], [2.454, 5.004, 24.277], [7.912, 9.896, 18.872], [3.195, 0.555, 14.963], [8.853, 6.754, 23.856], [7.707, 8.51, 24.282], [0.722, 1.483, 20.612], [4.904, 3.214, 20.161], [0.868, 4.988, 20.61], [4.846, 6.754, 22.271], [10.149, 5.002, 24.221], [4.846, 3.254, 22.273], [2.126, 3.256, 22.46], [10.149, 8.499, 24.224], [7.309, 1.879, 16.79], [6.101, 1.439, 20.571], [3.326, 6.471, 18.871], [2.31, 4.634, 16.64], [3.603, -0.269, 16.772], [6.189, 7.721, 18.486], [7.376, 6.757, 22.472], [3.052, 3.0, 15.76], [1.919, 8.447, 18.916], [0.657, 3.264, 18.571], [5.409, -0.124, 18.346], [1.824, 1.153, 12.733], [6.088, 8.676, 20.672], [6.282, 1.195, 14.022], [6.041, 2.792, 16.918], [7.262, 8.549, 19.511], [5.142, 9.11, 16.232], [9.439, 4.206, 16.158], [1.026, 2.671, 14.787], [10.425, 10.161, 15.521], [8.66, 8.092, 20.14], [2.878, -0.168, 18.892], [3.012, 0.218, 13.508], [5.784, 8.924, 17.585], [0.351, 9.886, 18.546], [3.302, 6.928, 14.78], [0.698, 8.452, 20.628]]}, "run_times": ["melt and quench of 2 cells with the learned potential PET-MAD, 64 runs (158 atoms): 2,095 to 4,221 s each on 4 vCPUs (AMD EPYC, Intel Xeon).", "r²SCAN relaxation, 125 runs (158 atoms): 93 to 1,151 s each on 16 vCPUs (AMD EPYC, Intel Xeon).", "HSE06 single point, 4 runs (158 atoms): 336 to 896 s each on 16 vCPUs (AMD EPYC, Intel Xeon)."]}